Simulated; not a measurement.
{"material": "Al₀.₁₈₇₅Ga₀.₈₁₂₅N/In₀.₁₂₅Ga₀.₈₇₅N on GaN(0001)", "family": "junctions of wurtzite nitrides and oxides", "design": {"substrate": "GaN", "face": "0001", "first": "Al0.1875Ga0.8125N", "second": "In0.125Ga0.875N"}, "junction": "Al₀.₁₈₇₅Ga₀.₈₁₂₅N/In₀.₁₂₅Ga₀.₈₇₅N on GaN(0001)", "substrate": "GaN", "face": "0001", "method": "VASP. Each layer is strained to the substrate's lattice and relaxed in r²SCAN+rVV10. Its band edges are HSE06's, plus the shift that spin–orbit coupling gives the valence edge in r²SCAN. A superlattice of the two, relaxed in r²SCAN, lines them up. An alloy's conduction edge is the centre of its lowest unfolded valley.", "check_against_measurements": {"summary": "Against ten measured wurtzite junctions, all with GaN or ZnO as one side, changes in the barrier for holes were worse than predicting none. That comes from ScAlN on GaN, which missed a second-hand value (Jin et al., 2020, as quoted by Lonergan et al., 2026) by 0.79 eV. Our DFT code gives the same barrier within 0.01, and the cause is unchecked. Scandium was left out of these rules after that was seen. The other nine missed by 0.07 on average, where their measured barriers average only 0.11 and none is over 0.25, so they miss the bar too. Of four barriers for electrons, two came out at about half the measured value, and one at over twice it. Larger barriers are unchecked, and the gaps weren't scored.", "properties": {"barrier for electrons": {"bar": "missed, with only four measured junctions against the six needed, which were 0.18 eV off on barriers that average 0.33", "least_change_taken_as_resolved": "0.35 eV"}, "barrier for holes": {"bar": "missed, with an error in a change of 0.25 eV, or 0.09 without one junction with scandium, where predicting no change has 0.17 and the bar is half of that", "least_change_taken_as_resolved": "0.35 eV"}}, "failed": {"barrier for holes, counting one junction with scandium, which was then left out of the family": "an error in a change of 0.25 eV, against a bar of 0.09 and 0.17 for predicting no change"}}, "limits": "The atoms are at rest and the interfaces abrupt. Each layer is taken as coherent and uniform, whether or not it could be grown so. This method's gaps are mostly too small, by up to about 0.3 eV in cubic III–V compounds, 0.5 in cubic II–VI ones and 0.9 in ZnO, so it can close a narrow gap that is really open. On this polar face the layers' polarisation gives them fields. The barriers are the steps at the interfaces, without those. An alloy's small cell can split its top valence bands without any strain, which lifts its valence edge. The small cell also mixes the valleys, so the conduction edge can lie 0.3 eV above the cell's lowest level, and is then uncertain by about 0.1. The line-up is the mean over two cuts of the alloy's cell, of which the first is shown.", "definition": "A barrier is the step in energy that a carrier meets in passing from the first layer into the second, as the mean of the superlattice's two interfaces. For electrons it is the second layer's conduction edge less the first's, and for holes the first layer's valence edge less the second's.", "barriers_eV": {"HSE06": {"electrons": -0.547, "holes": -0.299}, "HSE06 with spin–orbit coupling": {"electrons": -0.547, "holes": -0.279}}, "alignment_as_calculated": "of type I, with both carriers in the second layer, though its smaller barrier is near enough to zero for the method's error to change the type", "fields_along_0001_in_the_superlattices_layers_MV_per_cm": [2.0, -1.8], "first_layer": {"material": "Al0.1875Ga0.8125N", "cell": "one special quasirandom structure of 32 atoms", "unstrained_a_by_Vegards_law_A": 3.167, "mean_strain_in_plane_percent": 0.47, "strain_along_growth_axis_percent": -0.15, "mean_tensile_stress_in_plane_GPa": 2.3, "mean_bond_lengths_A": {"Al–N": 1.901, "Ga–N": 1.951}, "band_gap_eV": {"HSE06": 3.575, "HSE06 with spin–orbit coupling": 3.572}, "HSE06_valleys_above_conduction_edge_eV": {"Γ": [0.0], "U": [1.95, 1.97, 1.95], "K": [2.77], "M": [2.78, 2.81, 2.78]}, "r2SCAN_splitting_of_top_two_valence_bands_by_strain_and_the_cells_low_symmetry_eV": 0.005, "structure_before_relaxing": {"cell_A": [[6.364, 0.0, 0.0], [-3.182, 5.511, 0.0], [0.0, 0.0, 10.255]], "symbols": ["Al", "N", "Ga", "N", "Ga", "N", "Ga", "N", "Ga", "N", "Ga", "N", "Ga", "N", "Ga", "N", "Al", "N", "Ga", "N", "Ga", "N", "Ga", "N", "Ga", "N", "Al", "N", "Ga", "N", "Ga", "N"], "positions_A": [[0.0, 1.837, 1.282], [0.0, 1.837, 3.205], [1.591, 0.919, 3.846], [1.591, 0.919, 0.641], [0.0, 1.837, 6.409], [0.0, 1.837, 8.332], [1.591, 0.919, 8.973], [1.591, 0.919, 5.768], [-1.591, 4.593, 1.282], [-1.591, 4.593, 3.205], [0.0, 3.674, 3.846], [0.0, 3.674, 0.641], [-1.591, 4.593, 6.409], [-1.591, 4.593, 8.332], [0.0, 3.674, 8.973], [0.0, 3.674, 5.768], [3.182, 1.837, 1.282], [3.182, 1.837, 3.205], [4.773, 0.919, 3.846], [4.773, 0.919, 0.641], [3.182, 1.837, 6.409], [3.182, 1.837, 8.332], [4.773, 0.919, 8.973], [4.773, 0.919, 5.768], [1.591, 4.593, 1.282], [1.591, 4.593, 3.205], [3.182, 3.674, 3.846], [3.182, 3.674, 0.641], [1.591, 4.593, 6.409], [1.591, 4.593, 8.332], [3.182, 3.674, 8.973], [3.182, 3.674, 5.768]]}, "structure_after_relaxing": {"cell_A": [[6.364, 0.0, 0.0], [-3.182, 5.511, 0.0], [0.0, 0.0, 10.269]], "symbols": ["Al", "N", "Ga", "N", "Ga", "N", "Ga", "N", "Ga", "N", "Ga", "N", "Ga", "N", "Ga", "N", "Al", "N", "Ga", "N", "Ga", "N", "Ga", "N", "Ga", "N", "Al", "N", "Ga", "N", "Ga", "N"], "positions_A": [[-0.0, 1.835, 1.272], [-0.0, 1.837, 3.161], [1.592, 0.925, 3.822], [1.594, 0.958, 0.695], [0.0, 1.835, 6.41], [-0.0, 1.834, 8.36], [1.593, 0.921, 8.998], [1.591, 0.921, 5.773], [-1.593, 4.591, 1.283], [-1.626, 4.573, 3.236], [-0.0, 3.668, 3.833], [0.0, 3.636, 0.672], [-1.598, 4.591, 6.399], [-1.593, 4.596, 8.357], [-0.0, 3.674, 8.986], [0.0, 3.672, 5.783], [3.182, 1.838, 1.283], [3.182, 1.879, 3.182], [4.772, 0.925, 3.822], [4.77, 0.958, 0.695], [3.182, 1.842, 6.401], [3.182, 1.837, 8.351], [4.771, 0.921, 8.998], [4.773, 0.921, 5.773], [1.593, 4.591, 1.283], [1.626, 4.573, 3.236], [3.182, 3.668, 3.828], [3.182, 3.633, 0.667], [1.598, 4.591, 6.399], [1.593, 4.596, 8.357], [3.182, 3.672, 8.988], [3.182, 3.671, 5.726]]}}, "second_layer": {"material": "In0.125Ga0.875N", "cell": "one special quasirandom structure of 32 atoms", "unstrained_a_by_Vegards_law_A": 3.227, "mean_strain_in_plane_percent": -1.39, "strain_along_growth_axis_percent": 0.8, "mean_tensile_stress_in_plane_GPa": -6.1, "mean_bond_lengths_A": {"Ga–N": 1.944, "In–N": 2.089}, "band_gap_eV": {"HSE06": 2.729, "HSE06 with spin–orbit coupling": 2.746}, "HSE06_valleys_above_conduction_edge_eV": {"Γ": [0.0], "U": [2.35, 2.32, 2.35], "K": [3.23], "M": [3.54, 3.53, 3.54]}, "r2SCAN_splitting_of_top_two_valence_bands_by_strain_and_the_cells_low_symmetry_eV": 0.017, "structure_before_relaxing": {"cell_A": [[6.364, 0.0, 0.0], [-3.182, 5.511, 0.0], [0.0, 0.0, 10.585]], "symbols": ["In", "N", "Ga", "N", "Ga", "N", "Ga", "N", "Ga", "N", "In", "N", "Ga", "N", "Ga", "N", "Ga", "N", "Ga", "N", "Ga", "N", "Ga", "N", "Ga", "N", "Ga", "N", "Ga", "N", "Ga", "N"], "positions_A": [[0.0, 1.837, 1.323], [0.0, 1.837, 3.308], [1.591, 0.919, 3.969], [1.591, 0.919, 0.662], [0.0, 1.837, 6.616], [0.0, 1.837, 8.6], [1.591, 0.919, 9.262], [1.591, 0.919, 5.954], [-1.591, 4.593, 1.323], [-1.591, 4.593, 3.308], [0.0, 3.674, 3.969], [0.0, 3.674, 0.662], [-1.591, 4.593, 6.616], [-1.591, 4.593, 8.6], [0.0, 3.674, 9.262], [0.0, 3.674, 5.954], [3.182, 1.837, 1.323], [3.182, 1.837, 3.308], [4.773, 0.919, 3.969], [4.773, 0.919, 0.662], [3.182, 1.837, 6.616], [3.182, 1.837, 8.6], [4.773, 0.919, 9.262], [4.773, 0.919, 5.954], [1.591, 4.593, 1.323], [1.591, 4.593, 3.308], [3.182, 3.674, 3.969], [3.182, 3.674, 0.662], [1.591, 4.593, 6.616], [1.591, 4.593, 8.6], [3.182, 3.674, 9.262], [3.182, 3.674, 5.954]]}, "structure_after_relaxing": {"cell_A": [[6.364, 0.0, 0.0], [-3.182, 5.511, 0.0], [0.0, 0.0, 10.58]], "symbols": ["In", "N", "Ga", "N", "Ga", "N", "Ga", "N", "Ga", "N", "In", "N", "Ga", "N", "Ga", "N", "Ga", "N", "Ga", "N", "Ga", "N", "Ga", "N", "Ga", "N", "Ga", "N", "Ga", "N", "Ga", "N"], "positions_A": [[-0.0, 1.828, 1.326], [-0.0, 1.738, 3.425], [1.599, 0.904, 4.005], [1.693, 0.876, 0.579], [0.0, 1.809, 6.657], [0.0, 1.827, 8.619], [1.611, 0.916, 9.232], [1.597, 0.903, 5.971], [-1.595, 4.608, 1.275], [-1.681, 4.654, 3.225], [0.0, 3.714, 4.041], [0.0, 3.783, 0.592], [-1.615, 4.591, 6.662], [-1.61, 4.591, 8.602], [-0.0, 3.689, 9.224], [-0.0, 3.672, 6.148], [3.182, 1.829, 1.317], [3.182, 1.833, 3.306], [4.765, 0.904, 4.005], [4.671, 0.876, 0.579], [3.182, 1.84, 6.606], [3.182, 1.848, 8.557], [4.753, 0.916, 9.232], [4.767, 0.903, 5.971], [1.595, 4.608, 1.275], [1.681, 4.654, 3.225], [3.182, 3.686, 3.942], [3.182, 3.664, 0.644], [1.615, 4.591, 6.662], [1.61, 4.591, 8.602], [3.182, 3.664, 9.265], [3.182, 3.675, 5.924]]}}, "superlattice_before_relaxing": {"cell_A": [[6.364, 0.0, 0.0], [-3.182, 5.511, 0.0], [0.0, 0.0, 31.272]], "symbols": ["Al", "N", "Ga", "N", "Ga", "N", "Ga", "N", "Ga", "N", "Ga", "N", "Ga", "N", "Ga", "N", "Al", "N", "Ga", "N", "Ga", "N", "Ga", "N", "Ga", "N", "Al", "N", "Ga", "N", "Ga", "N", "Al", "N", "Ga", "N", "Ga", "N", "Ga", "N", "Al", "N", "Ga", "N", "Ga", "N", "Al", "N", "In", "N", "Ga", "N", "Ga", "N", "Ga", "N", "Ga", "N", "In", "N", "Ga", "N", "Ga", "N", "Ga", "N", "Ga", "N", "Ga", "N", "Ga", "N", "Ga", "N", "Ga", "N", "Ga", "N", "Ga", "N", "In", "N", "Ga", "N", "Ga", "N", "In", "N", "Ga", "N", "Ga", "N", "Ga", "N", "Ga", "N"], "positions_A": [[-0.0, 1.835, 1.272], [-0.0, 1.837, 3.161], [1.592, 0.925, 3.822], [1.594, 0.958, 0.695], [0.0, 1.835, 6.41], [-0.0, 1.834, 8.36], [1.593, 0.921, 8.998], [1.591, 0.921, 5.773], [-1.593, 4.591, 1.283], [-1.626, 4.573, 3.236], [-0.0, 3.668, 3.833], [0.0, 3.636, 0.672], [-1.598, 4.591, 6.399], [-1.593, 4.596, 8.357], [-0.0, 3.674, 8.986], [-0.0, 3.672, 5.783], [3.182, 1.838, 1.283], [3.182, 1.879, 3.182], [4.772, 0.925, 3.822], [4.77, 0.958, 0.695], [3.182, 1.842, 6.401], [3.182, 1.837, 8.351], [4.771, 0.921, 8.998], [4.773, 0.921, 5.773], [1.593, 4.591, 1.283], [1.626, 4.573, 3.236], [3.182, 3.668, 3.828], [3.182, 3.633, 0.667], [1.598, 4.591, 6.399], [1.593, 4.596, 8.357], [3.182, 3.672, 8.988], [3.182, 3.671, 5.726], [-0.0, 1.835, 11.54], [-0.0, 1.837, 13.43], [1.592, 0.925, 14.09], [1.594, 0.958, 10.963], [-1.593, 4.591, 11.552], [-1.626, 4.573, 13.505], [-0.0, 3.668, 14.102], [0.0, 3.636, 10.941], [3.182, 1.838, 11.552], [3.182, 1.879, 13.45], [4.772, 0.925, 14.09], [4.77, 0.958, 10.963], [1.593, 4.591, 11.552], [1.626, 4.573, 13.505], [3.182, 3.668, 14.097], [3.182, 3.633, 10.936], [0.0, 1.828, 16.729], [0.0, 1.738, 18.828], [1.599, 0.904, 19.408], [1.693, 0.876, 15.982], [0.0, 1.809, 22.06], [0.0, 1.827, 24.022], [1.611, 0.916, 24.635], [1.597, 0.903, 21.374], [-1.595, 4.608, 16.678], [-1.681, 4.654, 18.628], [0.0, 3.714, 19.444], [0.0, 3.783, 15.995], [-1.615, 4.591, 22.065], [-1.61, 4.591, 24.005], [-0.0, 3.689, 24.627], [0.0, 3.672, 21.551], [3.182, 1.829, 16.72], [3.182, 1.833, 18.709], [4.765, 0.904, 19.408], [4.671, 0.876, 15.982], [3.182, 1.84, 22.009], [3.182, 1.848, 23.96], [4.753, 0.916, 24.635], [4.767, 0.903, 21.374], [1.595, 4.608, 16.678], [1.681, 4.654, 18.628], [3.182, 3.686, 19.345], [3.182, 3.664, 16.047], [1.615, 4.591, 22.065], [1.61, 4.591, 24.005], [3.182, 3.664, 24.668], [3.182, 3.675, 21.327], [0.0, 1.828, 27.309], [0.0, 1.738, 29.407], [1.599, 0.904, 29.988], [1.693, 0.876, 26.562], [-1.595, 4.608, 27.258], [-1.681, 4.654, 29.208], [0.0, 3.714, 30.024], [0.0, 3.783, 26.575], [3.182, 1.829, 27.3], [3.182, 1.833, 29.288], [4.765, 0.904, 29.988], [4.671, 0.876, 26.562], [1.595, 4.608, 27.258], [1.681, 4.654, 29.208], [3.182, 3.686, 29.925], [3.182, 3.664, 26.626]]}, "superlattice_after_relaxing": {"cell_A": [[6.364, 0.0, 0.0], [-3.182, 5.511, 0.0], [0.0, 0.0, 31.272]], "symbols": ["Al", "N", "Ga", "N", "Ga", "N", "Ga", "N", "Ga", "N", "Ga", "N", "Ga", "N", "Ga", "N", "Al", "N", "Ga", "N", "Ga", "N", "Ga", "N", "Ga", "N", "Al", "N", "Ga", "N", "Ga", "N", "Al", "N", "Ga", "N", "Ga", "N", "Ga", "N", "Al", "N", "Ga", "N", "Ga", "N", "Al", "N", "In", "N", "Ga", "N", "Ga", "N", "Ga", "N", "Ga", "N", "In", "N", "Ga", "N", "Ga", "N", "Ga", "N", "Ga", "N", "Ga", "N", "Ga", "N", "Ga", "N", "Ga", "N", "Ga", "N", "Ga", "N", "In", "N", "Ga", "N", "Ga", "N", "In", "N", "Ga", "N", "Ga", "N", "Ga", "N", "Ga", "N"], "positions_A": [[0.0, 1.812, 1.286], [0.0, 1.813, 3.171], [1.595, 0.92, 3.836], [1.6, 0.944, 0.677], [0.0, 1.831, 6.416], [0.0, 1.833, 8.361], [1.591, 0.919, 9.005], [1.593, 0.917, 5.781], [-1.613, 4.59, 1.317], [-1.637, 4.568, 3.258], [0.0, 3.655, 3.825], [0.0, 3.635, 0.825], [-1.594, 4.586, 6.404], [-1.591, 4.594, 8.358], [0.0, 3.671, 8.995], [0.0, 3.665, 5.777], [3.182, 1.836, 1.269], [3.182, 1.878, 3.173], [4.769, 0.92, 3.836], [4.764, 0.944, 0.677], [3.182, 1.835, 6.415], [3.182, 1.833, 8.358], [4.773, 0.919, 9.005], [4.771, 0.917, 5.781], [1.613, 4.59, 1.317], [1.637, 4.568, 3.258], [3.182, 3.658, 3.853], [3.182, 3.63, 0.613], [1.595, 4.586, 6.404], [1.591, 4.594, 8.358], [3.182, 3.672, 8.987], [3.182, 3.663, 5.741], [-0.0, 1.838, 11.554], [-0.0, 1.845, 13.446], [1.611, 0.926, 14.074], [1.591, 0.959, 10.965], [-1.597, 4.59, 11.552], [-1.632, 4.573, 13.496], [-0.0, 3.691, 14.101], [-0.0, 3.636, 10.945], [3.182, 1.844, 11.54], [3.182, 1.894, 13.426], [4.753, 0.926, 14.074], [4.773, 0.959, 10.965], [1.597, 4.59, 11.552], [1.632, 4.573, 13.496], [3.182, 3.668, 14.102], [3.182, 3.635, 10.925], [-0.0, 1.825, 16.746], [-0.0, 1.742, 18.842], [1.6, 0.908, 19.408], [1.692, 0.88, 16.0], [-0.0, 1.812, 22.05], [-0.0, 1.829, 24.015], [1.611, 0.917, 24.621], [1.598, 0.905, 21.375], [-1.605, 4.609, 16.682], [-1.687, 4.658, 18.634], [-0.0, 3.722, 19.435], [-0.0, 3.784, 16.037], [-1.614, 4.592, 22.059], [-1.61, 4.592, 24.0], [-0.0, 3.69, 24.618], [-0.0, 3.674, 21.545], [3.182, 1.84, 16.719], [3.182, 1.839, 18.712], [4.764, 0.908, 19.408], [4.672, 0.88, 16.0], [3.182, 1.842, 22.005], [3.182, 1.85, 23.956], [4.753, 0.917, 24.621], [4.766, 0.905, 21.375], [1.605, 4.609, 16.682], [1.687, 4.658, 18.634], [3.182, 3.689, 19.35], [3.182, 3.667, 16.011], [1.614, 4.592, 22.059], [1.609, 4.592, 24.0], [3.182, 3.666, 24.658], [3.182, 3.676, 21.33], [0.0, 1.826, 27.29], [0.0, 1.738, 29.391], [1.602, 0.912, 29.973], [1.693, 0.877, 26.549], [-1.596, 4.611, 27.245], [-1.685, 4.661, 29.198], [0.0, 3.718, 29.988], [-0.0, 3.784, 26.57], [3.182, 1.829, 27.282], [3.182, 1.835, 29.268], [4.762, 0.912, 29.973], [4.671, 0.877, 26.549], [1.596, 4.611, 27.245], [1.685, 4.661, 29.198], [3.182, 3.684, 29.904], [3.182, 3.666, 26.619]]}, "run_times": ["r²SCAN+rVV10 relaxation of a strained layer in VASP, 2 runs (32 atoms): 1,691 to 2,095 s each on 16 vCPUs (Intel Xeon).", "r²SCAN and HSE06 levels of a strained layer in VASP, 2 runs (32 atoms): 1,889 to 4,458 s each on 16 vCPUs (AMD EPYC).", "r²SCAN levels of a strained layer, without and with spin–orbit coupling, in VASP, 2 runs (32 atoms): 968 to 1,042 s each on 16 vCPUs (AMD EPYC, Intel Xeon).", "r²SCAN relaxation of the superlattice in VASP, 2 runs (96 atoms): 941 to 1,803 s each on 60 vCPUs (AMD EPYC)."]}